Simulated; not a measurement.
{"material": "amorphous Ga₀.₇Sc₀.₃O₁.₂₉N₀.₁₄ on Si", "family": "amorphous insulators on silicon, germanium and other cubic channels", "design": {"channel": "Si", "host": "Ga", "guest": "Sc", "share": 0.3, "nitrogen": 0.1}, "what": "one cell of amorphous Ga₀.₇Sc₀.₃O₁.₂₉N₀.₁₄", "formula": "Ga34Sc15N7O63", "method": "Quenched from the melt with the learned potential PET-MAD, which also gave the vibrations, and relaxed with its cell in r²SCAN (our DFT code). The gap with vibrations is from one snapshot, so its difference from the gap at rest is noisy. A gap is at Γ. It passes over one filled level for every 20 anions, and up to as many empty ones that are spread over fewer than ten atoms. The optical permittivity is from r²SCAN in VASP.", "check_against_measurements": {"summary": "This method failed its check, against internal photoemission from one group on 12 channels and photoemission from seven groups on silicon. Between channels, a change in the insulator's conduction edge over the channel's valence edge was 0.68 eV off (root mean square), where 0.5 was allowed and predicting no change gives 0.70. A change of insulator was 0.69 eV off for electrons, against 0.64, and 0.87 for holes, against 0.92. Without silica, both were about twice as far off as predicting no change. Against internal photoemission, the conduction edges of insulators other than silica lay 0.5 eV too low on silicon, on average, and 0.5 eV too high on germanium. Barriers for holes were 0.7 eV too high on average, and Al₂O₃'s and HfO₂'s on silicon 0.9 to 2.3 eV too high. Nine of the alloy channels weren't compared, SiGe among them. The channel's gap, which the barrier for electrons subtracts, is unchecked, as are the density, the permittivity and the bonds.", "properties": {}}, "caveats": ["By our own rule, a cell is partly crystallised if its cations' strongest Bragg peak is over half a perfect crystal's. Glassy ones have 0.15 to 0.4 of it, and some lie between.", "The hybrid's gaps of these glasses can miss those of real films by about 2 eV either way. Silica's is 9.9 eV against a measured 8.9 (Afanas'ev and Stesmans, 2000)."], "quench_ps": 14.4, "partly_crystallised": false, "density_g_cm3": 4.648, "optical_permittivity_zz": 3.895, "gap_ev": {"r2scan": 3.043, "hse06": 4.103, "dielectric_dependent_pbe0": 4.901, "dielectric_dependent_pbe0_with_vibrations": 4.366}, "cations": {"Ga": {"anions_around": 4.324, "median_bond_angstrom": 1.89}, "Sc": {"anions_around": 5.867, "median_bond_angstrom": 2.122}}, "largest_force_left_ev_angstrom": 0.055, "structure_from_learned_potential": {"lattice_angstrom": [[11.441, 0.0, 0.0], [0.0, 11.441, 0.0], [0.0, 0.0, 11.441]], "sites_fractional": [["Sc", 0.8501, 0.1825, 0.4183], ["Ga", 0.0938, 0.1064, 0.5081], ["Sc", 0.7254, 0.2515, 0.7172], ["Ga", 0.6236, 0.4953, 0.0215], ["Sc", 0.3373, 0.3323, 0.0145], ["O", 0.8624, 0.9718, 0.7498], ["O", 0.2986, 0.2166, 0.878], ["O", 0.7393, 0.7709, 0.7456], ["O", 0.0229, 0.2615, 0.4517], ["Ga", 0.3339, 0.6171, 0.8904], ["O", 0.8049, 0.2504, 0.2655], ["Ga", 0.4842, 0.4047, 0.7898], ["O", 0.5156, 0.7489, 0.9181], ["N", 0.2263, 0.4333, 0.4848], ["Ga", 0.4548, 0.3394, 0.3145], ["Ga", 0.6656, 0.9163, 0.3815], ["O", 0.6596, 0.1163, 0.6257], ["Ga", 0.3176, 0.2932, 0.4977], ["O", 0.8513, 0.9785, 0.9892], ["Ga", 0.3, 0.5398, 0.3696], ["O", 0.7631, 0.5506, 0.6662], ["O", 0.6984, 0.5614, 0.8921], ["O", 0.8576, 0.7487, 0.0338], ["O", 0.6554, 0.939, 0.8771], ["O", 0.8442, 0.5535, 0.2009], ["O", 0.3994, 0.0078, 0.2386], ["Sc", 0.9217, 0.8743, 0.4649], ["O", 0.9662, 0.2139, 0.0334], ["Sc", 0.989, 0.3085, 0.6313], ["N", 0.1652, 0.5761, 0.2657], ["O", 0.257, 0.7559, 0.924], ["O", 0.0701, 0.9274, 0.5714], ["Ga", 0.0695, 0.9815, 0.2821], ["O", 0.3192, 0.5203, 0.0184], ["O", 0.9982, 0.3759, 0.2319], ["O", 0.2076, 0.586, 0.7902], ["O", 0.6599, 0.8747, 0.1235], ["O", 0.4157, 0.7826, 0.1368], ["Ga", 0.2941, 0.8483, 0.0482], ["Sc", 0.0006, 0.3396, 0.9099], ["O", 0.3515, 0.3749, 0.6963], ["O", 0.9132, 0.4777, 0.9658], ["Sc", 0.6939, 0.9555, 0.6916], ["Ga", 0.2415, 0.2633, 0.7342], ["Ga", 0.1017, 0.6848, 0.8677], ["Sc", 0.8532, 0.8355, 0.8634], ["Ga", 0.3718, 0.9803, 0.637], ["Ga", 0.5636, 0.7574, 0.0751], ["Sc", 0.6004, 0.6608, 0.7814], ["O", 0.3432, 0.8328, 0.5766], ["O", 0.1026, 0.3345, 0.7673], ["O", 0.3059, 0.2582, 0.3354], ["O", 0.4227, 0.0624, 0.5135], ["Ga", 0.4537, 0.0714, 0.0958], ["O", 0.1502, 0.6589, 0.5707], ["O", 0.9547, 0.0431, 0.4033], ["Ga", 0.8233, 0.8697, 0.1408], ["Ga", 0.1606, 0.7409, 0.256], ["O", 0.1009, 0.0432, 0.9162], ["O", 0.7095, 0.1904, 0.8843], ["O", 0.5741, 0.3041, 0.2245], ["O", 0.0259, 0.8223, 0.8301], ["Ga", 0.4632, 0.7448, 0.5054], ["Ga", 0.8389, 0.387, 0.1846], ["O", 0.6157, 0.6146, 0.1304], ["Ga", 0.2796, 0.1169, 0.2703], ["Ga", 0.0044, 0.6191, 0.6202], ["N", 0.6131, 0.1196, 0.0861], ["O", 0.876, 0.3509, 0.7734], ["O", 0.4061, 0.4807, 0.2699], ["O", 0.3546, 0.1972, 0.1183], ["Sc", 0.189, 0.8151, 0.5011], ["O", 0.7298, 0.5717, 0.4315], ["Sc", 0.0721, 0.4281, 0.3947], ["O", 0.4446, 0.5665, 0.7825], ["Ga", 0.6575, 0.1713, 0.2407], ["Ga", 0.7933, 0.4645, 0.5338], ["N", 0.6692, 0.0834, 0.3786], ["Sc", 0.7128, 0.6542, 0.2818], ["Sc", 0.2835, 0.5425, 0.6287], ["O", 0.3816, 0.6072, 0.4959], ["O", 0.8047, 0.3044, 0.5466], ["Ga", 0.6232, 0.2664, 0.003], ["O", 0.7444, 0.8873, 0.5266], ["Ga", 0.8349, 0.5107, 0.8128], ["Ga", 0.4183, 0.8515, 0.2853], ["O", 0.953, 0.9696, 0.1711], ["Ga", 0.2612, 0.0577, 0.8902], ["N", 0.3811, 0.9772, 0.9752], ["Ga", 0.0735, 0.2633, 0.1485], ["O", 0.2459, 0.0106, 0.737], ["O", 0.729, 0.3771, 0.0664], ["O", 0.9702, 0.6026, 0.7772], ["O", 0.9649, 0.4791, 0.5355], ["Ga", 0.4958, 0.9076, 0.8739], ["O", 0.1548, 0.3677, 0.0515], ["O", 0.1314, 0.1197, 0.1866], ["Ga", 0.7109, 0.0517, 0.9711], ["O", 0.1746, 0.8656, 0.1533], ["O", 0.9123, 0.7239, 0.5457], ["O", 0.0569, 0.8254, 0.3539], ["O", 0.2245, 0.1953, 0.587], ["Sc", 0.0418, 0.9817, 0.7402], ["O", 0.1883, 0.0346, 0.3878], ["O", 0.4846, 0.2911, 0.4722], ["Ga", 0.5581, 0.1411, 0.4979], ["O", 0.7966, 0.8191, 0.3051], ["O", 0.569, 0.7044, 0.616], ["Ga", 0.9204, 0.6054, 0.0641], ["O", 0.5033, 0.9398, 0.7202], ["O", 0.0026, 0.1371, 0.6465], ["O", 0.2885, 0.783, 0.3526], ["Ga", 0.9929, 0.051, 0.0343], ["O", 0.6104, 0.366, 0.7093], ["Sc", 0.7386, 0.7072, 0.5737], ["Ga", 0.1834, 0.5277, 0.1076], ["N", 0.5495, 0.7986, 0.3698], ["O", 0.0787, 0.6298, 0.0289], ["N", 0.511, 0.3804, 0.9575]]}, "structure_after_r2scan": {"lattice_angstrom": [[11.345, 0.077, 0.049], [0.077, 11.422, -0.053], [0.049, -0.053, 11.444]], "sites_fractional": [["Sc", 0.8505, 0.1881, 0.4222], ["Ga", 0.0878, 0.1021, 0.5029], ["Sc", 0.7375, 0.2525, 0.7152], ["Ga", 0.6236, 0.4906, 0.0182], ["Sc", 0.343, 0.3285, 0.0247], ["O", 0.8592, 0.9691, 0.7531], ["O", 0.3083, 0.2195, 0.8892], ["O", 0.7341, 0.7714, 0.7431], ["O", 0.018, 0.2652, 0.4426], ["Ga", 0.3294, 0.604, 0.8899], ["O", 0.7968, 0.2572, 0.2716], ["Ga", 0.4817, 0.3907, 0.7876], ["O", 0.5173, 0.7438, 0.9097], ["N", 0.2281, 0.4307, 0.4863], ["Ga", 0.4566, 0.3449, 0.3167], ["Ga", 0.6629, 0.9188, 0.3793], ["O", 0.6652, 0.1188, 0.6247], ["Ga", 0.3256, 0.2835, 0.5077], ["O", 0.8533, 0.9704, 0.9873], ["Ga", 0.2987, 0.5423, 0.3745], ["O", 0.7601, 0.5543, 0.6663], ["O", 0.7003, 0.5605, 0.893], ["O", 0.8595, 0.7462, 0.0289], ["O", 0.6524, 0.9378, 0.8769], ["O", 0.8395, 0.5563, 0.1997], ["O", 0.4044, 0.0011, 0.2415], ["Sc", 0.9165, 0.8761, 0.4581], ["O", 0.9623, 0.2102, 0.0367], ["Sc", 0.0085, 0.307, 0.628], ["N", 0.1619, 0.5726, 0.269], ["O", 0.2588, 0.7493, 0.9198], ["O", 0.0746, 0.9356, 0.5731], ["Ga", 0.0736, 0.9794, 0.2781], ["O", 0.3188, 0.5159, 0.0221], ["O", 0.9944, 0.3781, 0.2312], ["O", 0.1996, 0.5733, 0.7937], ["O", 0.6594, 0.8584, 0.131], ["O", 0.4154, 0.7754, 0.1317], ["Ga", 0.2937, 0.8423, 0.045], ["Sc", 0.0019, 0.333, 0.9115], ["O", 0.3534, 0.3515, 0.6892], ["O", 0.9178, 0.4769, 0.963], ["Sc", 0.6914, 0.9562, 0.6927], ["Ga", 0.2468, 0.2353, 0.7364], ["Ga", 0.1017, 0.6859, 0.8698], ["Sc", 0.8572, 0.8242, 0.8572], ["Ga", 0.3728, 0.9994, 0.637], ["Ga", 0.5639, 0.7496, 0.0659], ["Sc", 0.6007, 0.6477, 0.7738], ["O", 0.3467, 0.8601, 0.5615], ["O", 0.1086, 0.3129, 0.7767], ["O", 0.3155, 0.2541, 0.3425], ["O", 0.4128, 0.1197, 0.5438], ["Ga", 0.4587, 0.0625, 0.0979], ["O", 0.1532, 0.6653, 0.5798], ["O", 0.9558, 0.0433, 0.4007], ["Ga", 0.8243, 0.8673, 0.1371], ["Ga", 0.16, 0.7366, 0.255], ["O", 0.1015, 0.0449, 0.9172], ["O", 0.7177, 0.1905, 0.8829], ["O", 0.5608, 0.2973, 0.21], ["O", 0.0339, 0.8281, 0.8266], ["Ga", 0.4613, 0.7487, 0.5045], ["Ga", 0.8347, 0.3898, 0.188], ["O", 0.6119, 0.6092, 0.1285], ["Ga", 0.2831, 0.117, 0.2694], ["Ga", 0.0041, 0.6262, 0.6235], ["N", 0.6182, 0.1125, 0.0841], ["O", 0.8851, 0.3559, 0.7685], ["O", 0.409, 0.4874, 0.2738], ["O", 0.3513, 0.1847, 0.1208], ["Sc", 0.1897, 0.8183, 0.4993], ["O", 0.7328, 0.5788, 0.4298], ["Sc", 0.0725, 0.4298, 0.3943], ["O", 0.4396, 0.5548, 0.7782], ["Ga", 0.6551, 0.172, 0.2397], ["Ga", 0.7943, 0.4692, 0.5325], ["N", 0.663, 0.0854, 0.3781], ["Sc", 0.705, 0.6621, 0.2799], ["Sc", 0.2817, 0.5355, 0.6301], ["O", 0.3758, 0.6141, 0.5028], ["O", 0.8011, 0.311, 0.543], ["Ga", 0.625, 0.2622, 0.005], ["O", 0.7395, 0.8895, 0.5252], ["Ga", 0.8378, 0.511, 0.8126], ["Ga", 0.4198, 0.8428, 0.2802], ["O", 0.9526, 0.9672, 0.1714], ["Ga", 0.263, 0.0646, 0.9045], ["N", 0.3807, 0.971, 0.9762], ["Ga", 0.0696, 0.261, 0.1505], ["O", 0.2523, 0.0517, 0.7397], ["O", 0.7309, 0.3742, 0.0657], ["O", 0.9595, 0.6202, 0.7811], ["O", 0.968, 0.484, 0.5402], ["Ga", 0.4946, 0.9026, 0.8696], ["O", 0.1559, 0.363, 0.0566], ["O", 0.1309, 0.1184, 0.1885], ["Ga", 0.7164, 0.0509, 0.9636], ["O", 0.1744, 0.8618, 0.1528], ["O", 0.913, 0.7317, 0.5484], ["O", 0.0592, 0.8253, 0.3552], ["O", 0.1935, 0.2093, 0.5807], ["Sc", 0.0326, 0.9897, 0.7398], ["O", 0.1922, 0.0311, 0.385], ["O", 0.5002, 0.3091, 0.4696], ["Ga", 0.5652, 0.1592, 0.5012], ["O", 0.8001, 0.8233, 0.3063], ["O", 0.5645, 0.7088, 0.6166], ["Ga", 0.9198, 0.6024, 0.0643], ["O", 0.5005, 0.9477, 0.7185], ["O", 0.9778, 0.1385, 0.6364], ["O", 0.2902, 0.775, 0.3498], ["Ga", 0.9909, 0.0475, 0.0352], ["O", 0.6169, 0.3656, 0.7129], ["Sc", 0.7364, 0.7111, 0.5714], ["Ga", 0.1803, 0.5231, 0.1106], ["N", 0.5512, 0.796, 0.3692], ["O", 0.0797, 0.63, 0.0321], ["N", 0.5125, 0.3753, 0.9549]]}, "run_times": ["r²SCAN and HSE06 on the channel's crystal in our DFT code (8 atoms): 26 s on 16 vCPUs (Intel Xeon).", "melt, quench and vibrations of the glass with PET-MAD, 6 runs (119 atoms): 2,604 to 2,888 s each on 4 vCPUs (AMD EPYC).", "r²SCAN relaxation of the glass in our DFT code, 6 runs (119 atoms): 227 to 955 s each on 16 vCPUs (AMD EPYC, Intel Xeon).", "levels of the glass in our DFT code, once with HSE06 and twice with dielectric-dependent PBE0, 6 runs (119 atoms): 336 to 1,006 s each on 16 vCPUs (AMD EPYC, Intel Xeon).", "melt and quench of the insulator on the channel with PET-MAD, 10 runs (232 atoms): 1,165 to 1,618 s each on 16 vCPUs (AMD EPYC).", "r²SCAN relaxation of the stack in our DFT code, 10 runs (232 atoms): 124 to 445 s each on 16 vCPUs (AMD EPYC, Intel Xeon)."]}